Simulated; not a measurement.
{"formula": "NaFe(TeO3)2", "space_group": "Pbca", "property": "magnetic ground state among collinear orders", "method": {"name": "r²SCAN+U (U = 2.5 eV on Fe)", "program": "dft", "known_error": "On oxides and halides with a U in our tests, it told rightly whether a magnet has a net moment or is an antiferromagnet in 158 of 184, missed measured ordered moments by 0.3 μB on average, and gave an order to 10 of 11 that really have none. Its competing phases and elements may have used any of our builds. Put on one zero, their energies agreed within 0.13 meV per atom in nine of ten, but about one magnetic run in fifty ended in another state."}, "notes": ["The moments are spins alone, and a site's is that within a sphere whose radius is about 0.4 of its atom's shortest bond.", "A label such as O3 counts that element's sites, in the structure's order.", "The values with spin–orbit coupling rest on a further run, with no atom moved and the spins started along c. All the others leave it out.", "In our tests on oxides, the gap in r²SCAN with a U missed measured ones by 0.5 eV on average, and was about as often too wide as too narrow."], "caution": "Some of these results are doubtful; see the notes after them.", "structure": {"cell": {"a": 7.862, "b": 13.472, "c": 10.488}, "sites": [["Na", "8c", 0.167, 0.1397, 0.2415], ["Fe", "8c", 0.1956, 0.0204, 0.5001], ["Te", "8c", 0.0475, 0.0763, 0.7868], ["Te", "8c", 0.0813, 0.7338, 0.9925], ["O", "8c", 0.0021, 0.5117, 0.8707], ["O", "8c", 0.0682, 0.7333, 0.8156], ["O", "8c", 0.1247, 0.1642, 0.4683], ["O", "8c", 0.1302, 0.54, 0.3701], ["O", "8c", 0.1794, 0.5512, 0.658], ["O", "8c", 0.2361, 0.6281, 0.022]], "relaxed_in": "r²SCAN+U (U = 2.5 eV on Fe)", "starting_structure": "a measured one from the Crystallography Open Database"}, "values": {"magnetic_order": "antiferromagnetic", "kind_of_order_is_decided_in_this_method": true, "net_moment_μB_per_formula_unit": 0.0, "site_moments_μB": {"Fe": [3.96, -3.96], "O3": [0.08, -0.08], "O4": [0.11, -0.11], "O5": [0.08, -0.08], "O6": [0.07, -0.07]}, "with_spin_orbit": {"sizes_of_spin_moments_μB": {"Fe": 3.96}}, "without_it_on_the_same_k_points": {"sizes_of_spin_moments_μB": {"Fe": 3.96}}, "list_of_orders": [{"order": "the ground state's order (spins opposed in all of the Fe–Fe pairs at 3.12 Å, none at 5.34 Å and all at 6.79 Å)", "energy_meV_per_magnetic_atom": -13.5}, {"order": "spins opposed in all of the Fe–Fe pairs at 3.12 Å, none at 5.34 Å and none at 6.79 Å", "energy_meV_per_magnetic_atom": -13.0}, {"order": "spins opposed in half of the Fe–Fe pairs at 3.12 Å, half at 5.34 Å and half at 6.79 Å", "energy_meV_per_magnetic_atom": -12.5}, {"order": "spins opposed in none of the Fe–Fe pairs at 3.12 Å, all at 5.34 Å and all at 6.79 Å", "energy_meV_per_magnetic_atom": -11.8}, {"order": "parallel spins", "energy_meV_per_magnetic_atom": 0}]}, "ground_state": {"method": "r²SCAN+U", "program": "dft", "energy_above_hull_meV_per_atom": 0}, "notes_on_the_results": {"notes": ["By their coarse meshes of k-points, the list's energies can be several meV off.", "Spins are opposed in all of the Fe–Fe pairs at 3.12 Å.", "This is the lowest state found from 30 collinear starts. The list's distances and energies, per Fe, are from rougher runs with fewer k-points, on the structure relaxed from parallel spins. With the full k-points, and relaxed only where that promised a gain, this state lies 13.5 meV per Fe below parallel spins. Relaxing this order promised next to no gain, so its structure is the one to which the parallel start relaxed. The list leaves out further states, from −11.7 up."]}}